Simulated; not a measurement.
{"formula": "Pd5Cu6Au", "space_group": "Cmmm", "property": "Mössbauer parameters", "of": {"nucleus": "197Au"}, "method": {"name": "r²SCAN", "program": "dft", "known_error": "Those of linear gold(I) were 11 to 38% too small, and those of square-planar gold(III) up to 1.9 mm/s off, most of all where the measured one is near zero."}, "notes": ["Spin–orbit coupling is left out, which can move the gradients at and beside Au. In our tests it moved some heavy elements' by next to nothing, and Bi's in Bi₂Se₃ by over half."], "caution": "Some of these results are doubtful; see the notes after them.", "values": {"sites": {"Au": {"isomer_shift_mm_per_s": null, "quadrupole_splitting_mm_per_s": 0.02}}}, "structure": {"cell": {"a": 4.227, "b": 12.683, "c": 6.001}, "sites": [["Pd", "2a", 0, 0, 0], ["Pd", "4i", 0, 0.3332, 0], ["Pd", "4j", 0, 0.3334, 0.5], ["Cu", "4l", 0, 0.5, 0.2448], ["Cu", "8n", 0, 0.1681, 0.2477], ["Au", "2d", 0, 0, 0.5]], "relaxed_in": "r²SCAN", "starting_structure": "a calculated one from the Open Quantum Materials Database"}, "ground_state": {"method": "r²SCAN", "program": "dft", "energy_above_hull_meV_per_atom": 0, "magnetic_order": "none"}, "notes_on_the_results": {"notes": ["The parameters are for atoms at rest. Velocities are for the γ ray of 77.3 keV. The splitting has the sign of eQVzz, for the ground level's tabulated quadrupole moment Q of +547 mb (Stone, IAEA, INDC(NDS)-0833, 2021).", "At Au the isomer shift comes out as +1.39 mm/s.", "At Au, a coarser mesh of k-points changes the quadrupole splitting by 0.02 mm/s.", "So its gradient, in 10²¹ V/m², isn't given as a value: Vzz = +0.198 along a and η = 0.10.", "By Löwdin's projections in the DFT code, Au's d orbitals hold 9.75 electrons, and dxy + dx²−y² − (dxz + dyz)/2 − dz² is 0.00, with z along the axis of Vzz. These counts move charge from anions to cations, so they compare only between sites with like neighbours, and to about 0.03 electron. A positive imbalance makes Vzz more positive, but uneven p orbitals, which aren't counted, often outweigh it.", "The isomer shift is against a source in Pt, from the density at the nucleus by a straight line that is fitted to the measured shifts of 12 sites. It misses those by nearly a fifth of their range, so the shift isn't given as a value."]}, "run_times": {"this_property": ["r²SCAN single point with electric field gradients (12 atoms, 1,152 k-points): 1.9 min on 4 vCPUs (Intel Xeon).", "r²SCAN single point with electric field gradients on a coarser k-mesh as a check (12 atoms, 540 k-points): 27 s on 4 vCPUs (Intel Xeon).", "r²SCAN single point (12 atoms, 540 k-points): 59 s on 4 vCPUs (AMD EPYC).", "Together these used 13 vCPU-minutes."]}}